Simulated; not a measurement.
{"formula": "Bi2Pt2O7", "space_group": "Fd-3m", "property": "point defect", "of": {"defect": "interstitial H"}, "method": {"name": "HSE06 supercell at one k-point, with the atoms held where r²SCAN left them after a search in PBEsol, and corrected for its size", "program": "VASP 6.6.1, with our DFT code for the band gap and the permittivities, and pydefect 0.10.1 for the correction"}, "notes": ["This method has missed carriers that trap themselves on low-spin Co in its oxides, so it may miss one on Pt here, and a level near a band edge may in truth be deeper.", "Only its likeliest places were calculated, so a lower one may have been missed. Only the nearest neighbours are listed, so longer bonds may be left out.", "The remaining notes are on the crystal's structure and ground state.", "The ground state's two gaps alone don't show whether spin–orbit coupling has inverted the bands.", "With spin–orbit coupling a gap in r²SCAN is usually too narrow, unless the bands are inverted, so it needn't be nearer the real one than the gap without."], "caution": "Some of these results are doubtful; see the notes after them.", "values": {"host_band_gap_eV": 2.09, "stable_charges": [1, 0], "transition_levels": [{"charges": "+1/0", "above_valence_band_eV": 1.59, "below_conduction_band_eV": 0.5}]}, "structure": {"origin_choice": 2, "cell": {"a": 10.423}, "sites": [["Bi", "16c", 0, 0, 0], ["Pt", "16d", 0.5, 0.5, 0.5], ["O", "8a", 0.125, 0.125, 0.125], ["O", "48f", 0.4183, 0.125, 0.125]], "relaxed_in": "r²SCAN", "starting_structure": "a calculated one from the Materials Project"}, "ground_state": {"method": "r²SCAN", "program": "our DFT code", "energy_above_hull_meV_per_atom": 11, "magnetic_order": "none"}, "notes_on_the_results": {"notes": ["Charges from +1 to −3 were calculated, in a supercell of 88 atoms whose images lie 10.4 Å apart. There, at one mean-value k-point, away from Γ, VASP relaxed 18 defect structures with PBEsol, and then, with r²SCAN, the best at each charge that the defect held. A relaxation stops, often at its first step in the second functional, once it is predicted to gain under 4 meV more in the first or 8 meV in the second, and that gain is counted. One that runs out of steps may have up to 50 meV left. The size correction (after Kumagai and Oba) uses a static permittivity of 34.", "VASP then ran HSE06 on four of the defect's structures and on the perfect cell, with the atoms held. Those are the states that were stable in r²SCAN or might become so, and the hybrid hasn't tested any other charge. The valence-band top is the perfect cell's highest level, moved by r²SCAN's step from its k-point to the true top, and the gap of 2.1 eV is HSE06's by our DFT code. These values leave out spin–orbit coupling, which narrows the ground state's gap by 0.25 eV.", "As the Fermi level rises through the gap, the defect's charge goes from +1 to 0. (+1/0) lies 1.59 eV above the valence-band top and 0.50 eV below the conduction-band bottom. No negative state was found to be stable in the gap (though the crossing (0/−1) lies only 0.35 eV inside the conduction band).", "Counting from the valence-band top, the study from r²SCAN's energies, in the same gap, has (+1/0) at 1.59 eV.", "At a charge of +1, it has 1 O at 0.99 Å. At a charge of 0, with one unpaired electron and 58% of the atoms' spin on one Pt, it has 1 O at 0.98 Å.", "At a charge of 0, HSE06 leaves a force of 0.8 eV/Å, net of any in the perfect cell, on an atom, so that state might gain up to some tenths of an eV by relaxing.", "The remaining notes are on the crystal's structure and ground state.", "In our tests on compounds of Rh, Ir, Pd, Pt or Au with oxygen or a halogen, so narrow a gap in r²SCAN was typically 45 to 65% narrower than HSE06's, which may itself be too wide."], "on_the_method": {"known_error": "This sort of defect wasn't checked systematically, but donors' levels deeper than 0.1 eV were 0.3 eV from measured ones on average, and anion vacancies' 0.5 eV."}}, "run_times": {"this_property": ["Our DFT code, HSE06 single point (22 atoms, 4×4×4 k-mesh): 23 s on 16 vCPUs (AMD EPYC).", "Our DFT code, r²SCAN single point with band energies (22 atoms, 4×4×4 k-mesh, bands at 4 k-points): 14 s on 4 vCPUs (Intel Xeon).", "Our DFT code, r²SCAN DFPT Γ-point phonons, permittivity and Born charges with their ground state (22 atoms, 5×5×5 k-mesh, further k-points of its own for the field's response): 86 s on 16 vCPUs (AMD EPYC).", "Our DFT code, r²SCAN DFPT Γ-point phonons with their ground state (22 atoms, 7×7×7 k-mesh): 2.9 min on 16 vCPUs (AMD EPYC).", "pydefect, finite-size charge corrections, 27 runs: 2 to 5 s each on 4 vCPUs (AMD EPYC), summing to 72 s.", "Its runs, timed or not, include those on the perfect crystal, and the semilocal search for the defect's structures."]}}